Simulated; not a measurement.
{"formula": "BaPTe3", "space_group": "P2_1/c", "property": "spin–orbit splittings at the band edges", "method": {"name": "r²SCAN with spin–orbit coupling", "program": "dft", "known_error": "In our tests on 11 semiconductors with no atom heavier than tellurium, r²SCAN's split-off energies were typically 5% under the measured ones (in Carrier and Wei, arXiv:cond-mat/0403409), while its gaps are usually too narrow, and its spin splittings have had only one test against measurement (Sakano et al., arXiv:1205.3005)."}, "notes": ["The bands, and so the gap, were made self-consistent with spin–orbit coupling, with no atom moved.", "The crystal has an inversion, which with time reversal keeps every level twofold, so no band's spins are split.", "Coordinates of k are in the reciprocal axes of the conventional cell.", "The remaining notes are on the crystal's structure and ground state.", "The gap in r²SCAN+rVV10 is typically 20 to 30% too narrow, by our tests."], "structure": {"cell": {"a": 7.745, "b": 8.346, "c": 13.169, "beta": 124.66}, "sites": [["Ba", "4e", 0.2212, 0.0903, 0.2531], ["P", "4e", 0.1023, 0.6046, 0.0579], ["Te", "4e", 0.1449, 0.1991, 0.9597], ["Te", "4e", 0.2718, 0.7159, 0.9617], ["Te", "4e", 0.3493, 0.5023, 0.2667]], "relaxed_in": "r²SCAN+rVV10", "starting_structure": "a calculated one from the Alexandria database"}, "values": {"r²SCAN_gap_without_the_coupling_eV": 1.37, "r²SCAN_gap_with_the_coupling_eV": 1.31, "valence_top_at": "zone-boundary point k = (0.5, 0, 0)", "conduction_bottom_at": "near k = (0.23, 0.31, −0.65)", "valence_spin_splitting_meV": 0, "valence_spin_splitting_coefficient_α_eV_Å": 0, "conduction_spin_splitting_meV": 0, "conduction_spin_splitting_coefficient_α_eV_Å": 0}, "ground_state": {"method": "r²SCAN+rVV10", "program": "dft", "energy_above_hull_meV_per_atom": 16, "magnetic_order": "none"}, "notes_on_the_results": {"notes": ["Without the coupling, neither edge is a threefold level that lies clear of the other bands, so no split-off energy is given."]}, "run_times": {"this_property": ["r²SCAN single point (20 atoms, 18 k-points): 16 s on 4 vCPUs (AMD EPYC).", "r²SCAN single point (20 atoms, 60 k-points): 16 s on 16 vCPUs (AMD EPYC).", "r²SCAN single point with band energies, 4 runs (20 atoms, 18 k-points): from 13 s (bands at 15 k-points) to 27 s (bands at 64 k-points) on 16 vCPUs, summing to 84 s.", "r²SCAN+SOC single point with band energies (20 atoms, 18 k-points, with a search for the band edges over many further k-points): 55 s on 16 vCPUs (AMD EPYC).", "Together these used 42 vCPU-minutes."]}}